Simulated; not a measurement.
{"formula": "C6H6CdN4O4", "space_group": "P-1", "property": "relaxed structure and formation energy", "method": {"name": "r²SCAN+rVV10", "program": "dft", "known_error": "On molecular and organic crystals with hydrogen in our tests, none with a Hubbard U, it put 14 formation energies 0.1 eV per atom below their measured enthalpies, and made volumes 5% too small, on average. Its competing phases and elements may have used one too. Put on one zero, their energies agreed within 0.13 meV per atom in nine of ten, but about one magnetic run in fifty ended in another state."}, "notes": ["The hull is built from a list of measured and predicted phases of these elements, in the same method. Most of those were relaxed by a learned potential and then loosely by DFT, which in a few left the potential's cell as it was.", "The formation energy leaves out zero-point energy, which matters with so much hydrogen.", "An organic compound can lie far above the hull and still keep, since its bonds change only over high barriers.", "The groups are judged by their atoms' distances, and leave out bonds to metals.", "A label such as Cd1 counts that element's sites, in the structure's order.", "The formation energy is relative to hcp Cd, graphite, O₂ molecules, N₂ molecules and H₂ molecules.", "Our list of phases has no other structure of this formula, so none was compared.", "r²SCAN makes azides too stable beside N₂. In our tests without dispersion, 11 metal azides all came out below their measured formation enthalpies (Gray and Waddington, 1956, Proc. R. Soc. Lond. A 235, 106), by 0.5 to 1.1 eV for each N₃ group. So an azide can seem stable though the real one would release energy by giving off N₂.", "The gap in r²SCAN+rVV10 is typically 20 to 30% too narrow, by our tests."], "caution": "Some of these results are doubtful; see the notes after them.", "values": {"formation_energy_eV_per_atom": -0.315, "energy_above_hull_meV_per_atom": 327, "cohesive_energy_eV_per_atom": 4.7, "band_gap_eV": 2.71, "gap_is_direct": false, "least_direct_gap_eV": 2.77, "density_g_per_cm3": 2.34, "volume_Å3_per_atom": 10.49, "magnetic_order": "none", "covalent_groups_of_non_metals_per_formula_unit": {"C6H4NO3": 1, "H2O": 1, "N3": 1}, "dimensions_of_bonding": 2, "is_polar": false, "nearest_neighbours_Å": {"O–H": 0.97, "C–H": 1.08, "N–N": 1.15, "C–O": 1.26, "O–N": 1.32, "C–C": 1.37, "Cd–O": 2.25, "Cd–N": 2.26}, "neighbours": {"Cd1": "4 O (2 at 2.25 and 2 at 2.31 Å) and 2 N at 2.32 Å [CdO₄N₂ octahedron, angles 84 to 96°; 2 more N at 3.02 Å]", "Cd2": "2 N at 2.26 Å and 4 O (2 at 2.28 and 2 at 2.36 Å) [CdN₂O₄ octahedron, angles 85 to 95°]", "C1": "2 O at 1.26 Å (127° apart) and 1 C at 1.50 Å", "C2 and C5": "1 H at 1.08 Å and 2 C at 1.37 to 1.39 Å (C–C–C 120°)", "C3": "3 C (2 at 1.39 and 1 at 1.50 Å)", "C4 and C6": "1 H at 1.08 Å, 1 N at 1.35 Å and 1 C at 1.37 to 1.38 Å (N–C–C 120°)", "O1 and O2": "1 C at 1.26 Å and 1 Cd at 2.25 to 2.28 Å (C–O–Cd 127 to 130°)", "O3": "1 N at 1.32 Å and 1 Cd at 2.36 Å (N–O–Cd 119°)", "O4": "2 H at 0.97 and 0.99 Å (107° apart) and 1 Cd at 2.31 Å", "N1": "1 N at 1.19 Å and 2 Cd at 2.26 and 2.32 Å", "N2": "2 N at 1.15 and 1.19 Å (179° apart)", "N3": "1 O at 1.32 Å and 2 C at 1.35 Å", "N4": "1 N at 1.15 Å", "H1, H2, H3 and H4": "1 C at 1.08 Å", "H5": "1 O at 0.97 Å, facing 1 N at 2.09 Å (O–H···N 159°)", "H6": "1 O at 0.99 Å, facing 1 O at 1.70 Å (O–H···O 170°)"}, "shortest_distances_of_other_pairs_Å": {"Cd–Cd": 3.9}, "lowest_mixture_of_other_formulas": [{"formula": "C3H6N6", "space_group": "P2_1/c", "share_of_atoms": 0.357, "formation_energy_eV_per_atom": -0.23}, {"formula": "NH4CH2O2N", "space_group": "Ibam", "share_of_atoms": 0.262, "formation_energy_eV_per_atom": -0.731, "structure_is_from": "the Materials Project"}, {"formula": "CdCO3", "space_group": "R-3c", "share_of_atoms": 0.238, "formation_energy_eV_per_atom": -1.547, "structure_is_from": "the Materials Project"}, {"formula": "C", "share_of_atoms": 0.143}], "energy_above_that_mixture_meV_per_atom": 327}, "measured": ["Measured at 223 K: a = 6.541 Å, b = 7.850 Å, c = 9.410 Å, α = 99.67°, β = 97.16° and γ = 107.57° (Wang et al., Acta Crystallographica E, 2008; COD 2218443). The relaxed volume is 1.2% smaller. In the measured cell, the relaxed fractional coordinates put the farthest atom 0.50 Å from its measured place.", "Measured: volume 10.62 Å³/atom (223 K, diffraction)."], "structure": {"cell": {"a": 6.56, "b": 7.798, "c": 9.325, "alpha": 98.6, "beta": 99.16, "gamma": 106.94}, "sites": [["Cd", "1a", 0, 0, 0], ["Cd", "1c", 0, 0.5, 0], ["C", "2i", 0.1487, 0.3312, 0.2794], ["C", "2i", 0.1889, 0.2664, 0.5365], ["C", "2i", 0.2077, 0.3937, 0.4453], ["C", "2i", 0.2285, 0.3232, 0.6881], ["C", "2i", 0.2759, 0.5789, 0.512], ["C", "2i", 0.3111, 0.6313, 0.664], ["O", "2i", 0.0484, 0.1626, 0.2309], ["O", "2i", 0.2007, 0.4517, 0.2039], ["O", "2i", 0.3108, 0.5549, 0.8939], ["O", "2i", 0.3598, 0.1327, 0.988], ["N", "2i", 0.1185, 0.7968, 0.1213], ["N", "2i", 0.2917, 0.8626, 0.2057], ["N", "2i", 0.2828, 0.5035, 0.7492], ["N", "2i", 0.4596, 0.9285, 0.2864], ["H", "2i", 0.145, 0.1221, 0.4886], ["H", "2i", 0.2174, 0.234, 0.7665], ["H", "2i", 0.2997, 0.6833, 0.4459], ["H", "2i", 0.3589, 0.7719, 0.7231], ["H", "2i", 0.4022, 0.0816, 0.9007], ["H", "2i", 0.4697, 0.2549, 0.0296]], "relaxed_in": "r²SCAN+rVV10", "before_relaxation": {"source": "a measured one from the Crystallography Open Database", "space_group": "P-1", "cell": {"a": 6.541, "b": 7.85, "c": 9.41, "alpha": 99.67, "beta": 97.16, "gamma": 107.57}, "sites": [["Cd", "1a", 0, 0, 0], ["Cd", "1c", 0, 0.5, 0], ["C", "2i", 0.1483, 0.3368, 0.2782], ["C", "2i", 0.1925, 0.2671, 0.5312], ["C", "2i", 0.2086, 0.3959, 0.443], ["C", "2i", 0.2314, 0.3216, 0.6804], ["C", "2i", 0.2752, 0.5808, 0.5126], ["C", "2i", 0.3105, 0.6288, 0.6625], ["O", "2i", 0.0598, 0.1674, 0.2283], ["O", "2i", 0.1884, 0.46, 0.2066], ["O", "2i", 0.313, 0.5495, 0.8892], ["O", "2i", 0.3676, 0.1301, 0.9778], ["N", "2i", 0.1164, 0.7997, 0.111], ["N", "2i", 0.2664, 0.864, 0.2131], ["N", "2i", 0.2847, 0.5005, 0.7437], ["N", "2i", 0.4108, 0.9283, 0.3078], ["H", "2i", 0.1547, 0.1423, 0.4873], ["H", "2i", 0.2211, 0.2345, 0.7391], ["H", "2i", 0.2954, 0.6714, 0.4569], ["H", "2i", 0.3534, 0.7529, 0.7095], ["H", "2i", 0.4127, 0.0951, 0.8945], ["H", "2i", 0.4361, 0.2055, 0.0546]]}}, "notes_on_the_results": {"notes": ["DFT reaches this structure both by itself and after a learned potential has taken the relaxation's first steps. No distortion of lower symmetry was looked for, except any that an order of spins or orbitals brings, so the crystal may be unstable against one.", "The crystal's relaxation moved far from the starting structure.", "The strongest bonds, judged by their lengths, form layers, and the shortest contact between those is O–H at 1.70 Å. Between atoms other than H it is O–O at 2.68 Å.", "No moments survive from a start with parallel spins.", "The band gap is indirect, from a point near k = (−0.3, 0.15, 0.43) to the zone-boundary point k = (0.5, −0.5, 0). The least direct gap lies at a point near k = (−0.33, 0.33, 0.08). Here k is in the reciprocal axes of the conventional cell."]}, "run_times": {"relaxation_and_ground_state": ["The learned potential PET-MAD, first guess at the structure, which DFT may not use (42 atoms): 31 s on 4 vCPUs (Intel Xeon).", "r²SCAN+rVV10 single point, 2 runs (42 atoms, 24 k-points, spin-polarised): 14 s each on 16 vCPUs (AMD EPYC).", "r²SCAN+rVV10 relaxation, 4 runs (42 atoms): from 22 s (96 k-points, 2 steps) to 40 s (24 k-points, 14 steps) on 16 vCPUs (AMD EPYC), summing to 1.9 min.", "r²SCAN+rVV10 single point with band energies, 3 runs (42 atoms, 24 k-points): from 15 s (bands at 61 k-points) to 20 s (bands at 118 k-points) on 16 vCPUs (AMD EPYC), summing to 52 s.", "Together these used 54 vCPU-minutes."]}}